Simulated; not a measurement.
{"formula": "CdSe", "space_group": "F-43m", "property": "phonon spectrum", "method": {"name": "harmonic phonons by finite displacements in r²SCAN+rVV10", "program": "The DFT code for the forces and phonopy 4.13 for the interpolation, with our own scripts for the force constants and sums", "known_error": "In our tests of r²SCAN on insulators without moments, the highest optical frequency at Γ, without any longitudinal shift, was typically 1.3% from the measured one (91 crystals) and the entropy at 298 K 1.2% (62), with nine in ten within about 6 and 4%, but one soft polar mode was 30% too low."}, "notes": ["The force constants are from frozen waves at 11 distinct wavevectors, on a superlattice that is at least 21 Å across.", "The LO–TO splitting is from Born charges and ε∞ found by perturbation theory with r²SCAN.", "The optical frequencies at Γ are without the shift of the longitudinal modes.", "The sums over the modes are given whether or not the crystal survives to each temperature, and leave out anharmonicity and thermal expansion.", "An instability between the calculated wavevectors could be missed, as could a weak one to a uniform strain.", "The Debye temperature is that of a Debye spectrum with the same mean frequency, and can lie far from the usual one, which rests on the sound waves.", "The dispersion's lines are in the reciprocal axes of the conventional cell, and run from Γ up to the wave that doubles the primitive cell. A point with * is interpolated, which is least sure for the lowest branches, and can make a real mode imaginary. At ζ = 0 the longitudinal modes have their shift for that direction."], "caution": "The crystal's structure or ground state is in some doubt; see the notes after the results.", "values": {"has_imaginary_modes": false, "highest_frequency_cm-1": 206, "optical_frequencies_at_gamma_cm-1": [168, 168, 168], "highest_longitudinal_frequency_at_gamma_cm-1": 206, "frequencies_at_zone_boundary_cm-1": {"L": [31, 31, 124, 176, 176, 188], "X": [39, 39, 142, 176, 185, 185]}, "dispersion_cm-1": {"(ζ, 0, 0)": {"ζ = 0": [0, 0, 0, 168, 168, 206], "ζ = 1/4*": [23, 23, 45, 171, 171, 203], "ζ = 1/2": [37, 37, 88, 176, 176, 198], "ζ = 3/4*": [40, 40, 124, 183, 183, 186], "ζ = 1": [39, 39, 142, 176, 185, 185]}, "(ζ, ζ, 0)": {"ζ = 0": [0, 0, 0, 168, 168, 206], "ζ = 1/4": [22, 35, 66, 170, 173, 202], "ζ = 1/2": [36, 56, 109, 175, 179, 194], "ζ = 3/4": [40, 57, 132, 171, 182, 194], "ζ = 1": [39, 39, 142, 176, 185, 185]}, "(ζ, ζ, ζ)": {"ζ = 0": [0, 0, 0, 168, 168, 206], "ζ = 1/8*": [16, 16, 45, 169, 169, 204], "ζ = 1/4*": [27, 27, 84, 172, 172, 199], "ζ = 3/8*": [31, 31, 112, 175, 175, 192], "ζ = 1/2": [31, 31, 124, 176, 176, 188]}}, "density_of_states": {"bin_width_cm-1": 20, "percent_of_modes": [1, 14, 20, 1, 2, 6, 7, 0, 27, 22, 1]}, "mean_frequency_cm-1": 124, "mean_frequency_by_element_cm-1": {"Cd": 99, "Se": 148}, "debye_temperature_of_the_mean_frequency_K": 238, "widest_gap_cm-1": 27, "branch_groups": [{"branches": 3, "range_cm-1": [0, 141], "kinetic_energy_percent": {"Cd": 73, "Se": 27}}, {"branches": 3, "range_cm-1": [168, 206], "kinetic_energy_percent": {"Se": 73, "Cd": 27}}], "zero_point_energy_meV_per_atom": 23.0, "vibrational_free_energy_meV_per_atom": {"50 K": 21, "100 K": 14, "200 K": -14, "298 K": -53, "600 K": -218, "1000 K": -496}, "vibrational_entropy_J_per_K_mol_atoms": {"50 K": 8.7, "100 K": 19.0, "200 K": 33.7, "298 K": 43.1, "600 K": 60.2, "1000 K": 72.9}, "isochoric_heat_capacity_J_per_K_mol_atoms": {"50 K": 11.1, "100 K": 18.6, "200 K": 23.0, "298 K": 24.0, "600 K": 24.7, "1000 K": 24.9}, "isochoric_specific_heat_at_298_K_J_per_g_K": 0.251, "mean_on_site_force_constant_N_per_m": {"Cd": 89, "Se": 118}, "rms_displacement_along_one_axis_at_298_K_Å": {"Cd": 0.149, "Se": 0.131}, "rms_displacement_along_one_axis_at_0_K_Å": {"Cd": 0.048, "Se": 0.046}}, "measured": ["Measured on CdSe (P63mc): Debye temperature 181 K.", "Measured on CdSe (wurtzite, P63mc): heat capacity 49.4 J/(mol K) (300 K).", "Measured on CdSe (P63mc): heat capacity 11.8 cal/(mol K).", "Measured on CdSe (P63mc): heat capacity 49.58 J/(mol K) (single crystal, 300 K).", "Measured on CdSe (α, P63mc): standard entropy 85.6 J/(mol K) (298.15 K, second-law evaluation, uncertainty 5, Knudsen effusion vapour pressure).", "Measured on CdSe (hexagonal, P63mc): standard entropy 83.3 J/(mol K) (298 K).", "Measured on CdSe (P63mc): standard entropy 80.3 J/(mol K) (298 K).", "Measured: zone-centre LO phonon 209 cm⁻¹ (zincblende, 300 K).", "Measured: zone-centre TO phonon 169 cm⁻¹ (zincblende, 300 K)."], "structure": {"cell": {"a": 6.102}, "sites": [["Cd", "4a", 0, 0, 0], ["Se", "4c", 0.25, 0.25, 0.25]], "relaxed_in": "r²SCAN+rVV10", "starting_structure": "a calculated one from the Materials Project"}, "ground_state": {"method": "r²SCAN+rVV10", "program": "dft", "energy_above_hull_meV_per_atom": 0, "magnetic_order": "none"}, "notes_on_the_results": {"notes": ["The zone's boundary is listed only where a wave doubles the cell. The softest mode there has 65% of its kinetic energy on Cd and 35% on Se, and moves the atoms mostly across the wavevector. Cd moves furthest.", "The remaining notes are on the crystal's structure and ground state.", "At its size, the gap in r²SCAN+rVV10 is typically 20 to 40% too narrow, by our tests, and can be under half the real one."]}, "run_times": {"this_property": ["r²SCAN+rVV10 single point, 6 runs: from 4 s (2 atoms, 8×8×8 k-mesh) to 52 s (4 atoms, 256 k-points) on 4 vCPUs (AMD EPYC), summing to 3.4 min.", "r²SCAN+rVV10 single point, 18 runs: from 20 s (8 atoms, 128 k-points) to 1.9 min (16 atoms, 64 k-points) on 16 vCPUs, summing to 20 min.", "r²SCAN DFPT permittivity and Born charges with their ground state (2 atoms, 7×7×7 k-mesh, 10×10×10 k-mesh for the field's response in a reduced basis): 47 s on 4 vCPUs (AMD EPYC).", "phonopy, phonon spectrum and thermal properties from given force constants (2 atoms): 2 s on 4 vCPUs (AMD EPYC).", "phonopy, phonon density of states from given force constants (2 atoms): 2 s on 4 vCPUs (AMD EPYC).", "phonopy, phonon dispersion from given force constants (2 atoms): 2 s on 4 vCPUs (AMD EPYC).", "Together these used 5.7 vCPU-hours."]}}